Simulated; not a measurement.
{"formula": "LaIr4Ga", "space_group": "P6/mmm", "property": "relaxed structure and formation energy", "method": {"name": "r²SCAN", "program": "dft", "known_error": "On alloys and other crystals with few anions or none in our tests, it missed measured formation enthalpies by 0.05 eV per atom and volumes by 1.5% on average. Its competing phases and elements may have used any of our builds. Put on one zero, their energies agreed within 0.13 meV per atom in nine of ten, but about one magnetic run in fifty ended in another state."}, "notes": ["A learned potential took the relaxation's first steps, and DFT finished it. No distortion of lower symmetry was looked for, except any that an order of spins or orbitals brings, so the crystal may be unstable against one.", "The values with spin–orbit coupling rest on a further run, with no atom moved. All the others leave it out.", "The hull is built from a list of measured and predicted phases of these elements, in the same method. Most of those were relaxed by a learned potential and then loosely by DFT, which in a few left the potential's cell as it was.", "In our tests the cohesive energies of 22 transition metals missed by 0.4 eV per atom on average, and a compound carries its elements' errors in proportion.", "The states at the Fermi level are averaged over about 0.1 eV.", "A label such as La1 counts that element's sites, in the structure's order.", "The formation energy is relative to double hcp La, fcc Ir and α-Ga.", "Our list of phases has no other structure of this formula, so none was compared."], "structure": {"cell": {"a": 5.472, "c": 8.195}, "sites": [["La", "1a", 0, 0, 0], ["La", "1b", 0, 0, 0.5], ["Ir", "2c", "1/3", "2/3", 0], ["Ir", "6i", 0.5, 0, 0.254], ["Ga", "2d", "1/3", "2/3", 0.5]], "relaxed_in": "r²SCAN", "before_relaxation": {"source": "a guess, made by putting other elements into another crystal's structure, and relaxing or resizing it with learned potentials", "space_group": "P6/mmm", "cell": {"a": 5.447, "c": 8.25}, "sites": [["La", "1a", 0, 0, 0], ["La", "1b", 0, 0, 0.5], ["Ir", "2c", "1/3", "2/3", 0], ["Ir", "6i", 0.5, 0, 0.2529], ["Ga", "2d", "1/3", "2/3", 0.5]]}}, "values": {"formation_energy_eV_per_atom": -0.568, "energy_above_hull_meV_per_atom": 4, "cohesive_energy_eV_per_atom": 6.45, "band_gap_eV": 0.0, "states_at_fermi_level_per_eV_per_atom": 0.6, "unenhanced_sommerfeld_coefficient_mJ_per_K2_per_mol_of_atoms": 1.41, "density_g_per_cm3": 15.27, "volume_Å3_per_atom": 17.71, "magnetic_order": "none", "formation_energy_with_spin_orbit_eV_per_atom": -0.57, "band_gap_with_spin_orbit_eV": 0.0, "states_at_fermi_level_with_spin_orbit_per_eV_per_atom": 0.72, "dimensions_of_bonding": 3, "is_polar": false, "nearest_neighbours_Å": {"Ir–Ga": 2.56, "Ir–Ir": 2.61, "La–Ga": 3.16, "La–Ir": 3.16}, "neighbours": {"La1": "18 Ir (6 at 3.16 and 12 at 3.44 Å) and 2 La at 4.10 Å", "La2": "6 Ga at 3.16 Å, 12 Ir at 3.40 Å and 2 La at 4.10 Å", "Ir1": "9 Ir (6 at 2.61 and 3 at 3.16 Å) and 3 La at 3.16 Å", "Ir2": "2 Ga at 2.56 Å, 6 Ir (2 at 2.61 and 4 at 2.74 Å) and 4 La (2 at 3.40 and 2 at 3.44 Å) [icosahedron]", "Ga": "6 Ir at 2.56 Å, 3 Ga at 3.16 Å and 3 La at 3.16 Å"}, "lowest_mixture_of_other_formulas": [{"formula": "La2Ir5Ga2", "space_group": "R-3m", "share_of_atoms": 0.75, "formation_energy_eV_per_atom": -0.763, "structure_is_by_analogy": true}, {"formula": "Ir", "share_of_atoms": 0.25}], "energy_above_that_mixture_meV_per_atom": 4}, "notes_on_the_results": {"notes": ["The relaxed crystal is itself among the listed phases, one built by analogy with a form of LaIr₄B.", "No lower state came from starting with parallel or opposed spins."]}, "run_times": {"relaxation_and_ground_state": ["The learned potential PET-MAD, first guess at the structure, which DFT may not use (12 atoms): 13 s on 4 vCPUs (AMD EPYC).", "r²SCAN single point, 10 runs (12 atoms): from 9 s (240 k-points, light settings) to 30 s (245 k-points, spin-polarised, light settings) on 4 vCPUs (AMD EPYC), summing to 2.9 min.", "r²SCAN single point, 4 runs (24 atoms, spin-polarised, light settings): from 17 s (147 k-points) to 31 s (144 k-points) on 16 vCPUs (AMD EPYC), summing to 95 s.", "r²SCAN relaxation (12 atoms, 245 k-points, 5 steps): 10 s on 16 vCPUs (AMD EPYC).", "r²SCAN single point with band energies (12 atoms, 245 k-points, bands at 95 k-points): 9 s on 16 vCPUs (AMD EPYC).", "r²SCAN single point with density of states (12 atoms, 108 k-points, 864-point k-mesh for the density of states): 20 s on 4 vCPUs (AMD EPYC).", "r²SCAN+SOC single point with density of states (12 atoms, 108 k-points, 864-point k-mesh for the density of states): 23 s on 16 vCPUs (AMD EPYC).", "Together these used 50 vCPU-minutes."]}}